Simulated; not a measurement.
{"formula": "NaCaY(SO4)3", "space_group": "R3c", "property": "electric field gradients and quadrupole couplings", "method": {"name": "r²SCAN", "program": "dft", "known_error": "In our tests on 74 crystals, 83 quadrupole couplings of various elements lay typically 10% from the measured ones, and within 25% four times in five, though small ones can be far off."}, "notes": ["The gradients are for atoms at rest. Vzz is the tensor's principal value of largest size. A coupling is the size of eQVzz/h, for the isotope's tabulated quadrupole moment Q (Stone, IAEA, INDC(NDS)-0833, 2021). A site's number counts its element's sites in the structure's order.", "The remaining notes are on the crystal's structure and ground state.", "The gap in r²SCAN is typically 20 to 30% too narrow, by our tests."], "structure": {"cell": {"a": 9.06, "c": 23.423}, "sites": [["Na", "6a", 0, 0, 0.0013], ["Ca", "6a", 0, 0, 0.1459], ["Y", "6a", 0, 0, 0.3501], ["S", "18b", -0.0049, 0.3001, 0.2474], ["O", "18b", -0.0166, 0.2051, 0.1957], ["O", "18b", 0.0078, 0.1859, 0.9176], ["O", "18b", 0.1312, 0.455, 0.9656], ["O", "18b", 0.1519, 0.4668, 0.2464]], "relaxed_in": "r²SCAN", "starting_structure": "a calculated one from the Materials Project"}, "values": {"sites": {"Na": {"Vzz_1e21_V_per_m2": -0.51, "asymmetry": 0.0, "Vzz_axis": "along c", "isotope": "23Na", "quadrupole_coupling_size_MHz": 1.28, "highest_NQR_line_MHz": 0.64}, "Ca": {"Vzz_1e21_V_per_m2": 0.028, "asymmetry": 0.0, "isotope": "43Ca", "quadrupole_coupling_size_MHz": 0.028, "highest_NQR_line_MHz": 0.006}, "Y": {"Vzz_1e21_V_per_m2": -3.32, "asymmetry": 0.0}, "S": {"Vzz_1e21_V_per_m2": -1.64, "asymmetry": 0.73, "isotope": "33S", "quadrupole_coupling_size_MHz": 2.75, "highest_NQR_line_MHz": 1.49}, "O1": {"Vzz_1e21_V_per_m2": 13.3, "asymmetry": 0.07, "isotope": "17O", "quadrupole_coupling_size_MHz": 8.22, "highest_NQR_line_MHz": 2.46}, "O2": {"Vzz_1e21_V_per_m2": 13.9, "asymmetry": 0.15, "isotope": "17O", "quadrupole_coupling_size_MHz": 8.59, "highest_NQR_line_MHz": 2.57}, "O3": {"Vzz_1e21_V_per_m2": 14.1, "asymmetry": 0.04, "isotope": "17O", "quadrupole_coupling_size_MHz": 8.71, "highest_NQR_line_MHz": 2.61}, "O4": {"Vzz_1e21_V_per_m2": 13.7, "asymmetry": 0.09, "isotope": "17O", "quadrupole_coupling_size_MHz": 8.45, "highest_NQR_line_MHz": 2.53}}}, "ground_state": {"method": "r²SCAN", "program": "dft", "energy_above_hull_meV_per_atom": 36, "magnetic_order": "none"}, "run_times": {"this_property": ["r²SCAN single point with electric field gradients (36 atoms, 4×4×4 k-mesh): 13 s on 16 vCPUs (Intel Xeon)."]}}